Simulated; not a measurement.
{"material": "amorphous Ga₂O₃ on monolayer MoS₂", "family": "amorphous insulators on monolayer channels", "design": {"channel": "MoS2", "host": "Ga", "guest": null, "share": 0.1, "nitrogen": 0}, "what": "one periodic stack of amorphous Ga₂O₃ and monolayer MoS₂, with two interfaces", "formula": "Ga54Mo12H8O85S24", "method": "A stack is periodic, with one perfect trigonal prismatic sheet of 12 formula units between the two faces of a film of the insulator. The film was melted and quenched alone by the learned potential PET-MAD, with every mass set to 25 u, and four hydrogens on each face, which extra anions balance (two H₂O in an oxide). Restraints kept it within 21 Å, the anions apart, and each hydrogen on an anion near its face. That potential, with D3's dispersion, laid the sheet on the film and set the stack's height. Then r²SCAN+rVV10 relaxed its atoms for up to about eight steps at Γ, and r²SCAN at one other k-point lined up the sheet and the film's middle by the potentials at their atoms. The insulator's edges are medians over 6 cells of the glass alone, which PET-MAD quenched and r²SCAN relaxed. They are from PBE0 with 1/ε∞ of exact exchange, in one snapshot of PET-MAD's zero-point and 300 K vibrations. The sheet is cut from the 2H crystal, as r²SCAN+rVV10 relaxes that. Its edges are the free sheet's in HSE06, each moved as spin–orbit coupling moves r²SCAN's. The code is our DFT code, but for the crystal, the spin–orbit shifts and the glass's ε∞, which are VASP's.", "check_against_measurements": {"summary": "This method failed its check, against 20 barriers for holes by photoemission on MoS₂ and WS₂ of one or more layers. A change of insulator was 1.31 eV off (root mean square), where 0.5 was allowed and predicting no change gives 1.28. The values were 1.0 eV off, and the worst, one each of TiO₂ and ZnO, 2.5 eV. Three changes of channel on silica were 0.95 eV off, against 0.57. Six conduction edges by internal photoemission were from 0.4 eV too low to 1.4 eV too high. These figures are from before hydrogen was tethered to the anions in the melt. The channel's gap, which the barrier for electrons subtracts, is unchecked, as are the density, the permittivity and the bonds.", "properties": {}}, "caveats": ["The barriers rest on the dipoles of the film's faces, which the potential and the assumed amount of hydrogen set, and the standard errors leave that out. The potential feels no long-range field, and nothing keeps a film unpolarised. So a stack's barriers are for the film's middle, between faces whose own can differ by 2 eV. An insulator that is grown on a sheet may meet it quite differently, and its screening of the sheet's gap isn't included.", "A stack has a gap if r²SCAN gives it over 0.3 eV at its one k-point. The others are averaged in, and the mean is unsound if they are the majority.", "By our own rule, a cell is partly crystallised if its cations' strongest Bragg peak is over half a perfect crystal's. Glassy ones have 0.15 to 0.4 of it, and some lie between.", "The hybrid's gaps of these glasses can miss those of real films by about 2 eV either way. Silica's is 9.9 eV against a measured 8.9 (Afanas'ev and Stesmans, 2000).", "The quick quench leaves defects in some films, such as molecules of water, or silicon with under four anions."], "this_stack": {"electron_barrier_ev": 0.443, "hole_barrier_ev": 2.154, "r2scan_gap_at_one_k_point_ev": 1.927}, "mean_of_all_stacks": {"electron_barrier_ev": 0.221, "hole_barrier_ev": 2.376, "percent_with_a_gap": 100.0}, "partly_crystallised": false, "strongest_bragg_peak_of_the_cations": 0.261, "closest_pair_across_without_hydrogen": {"atoms": "S–O", "angstrom": 2.9}, "hydrogens_on_no_anion": 0, "oxygens_with_two_or_more_hydrogens": 1, "quench_ps": 14.7, "structure_from_learned_potential": {"lattice_angstrom": [[11.0, 0.0, 0.0], [-5.5, 9.526, 0.0], [0.0, 0.0, 25.204]], "sites_fractional": [["Mo", 0.1943, 0.697, 0.0513], ["S", 0.8628, 0.3648, 0.9886], ["S", 0.8601, 0.3629, 0.1123], ["Mo", 0.3612, 0.0298, 0.0507], ["S", 0.0287, 0.6968, 0.9895], ["S", 0.0275, 0.6966, 0.1131], ["Mo", 0.1944, 0.1964, 0.0517], ["S", 0.8609, 0.8619, 0.9891], ["S", 0.8604, 0.8636, 0.1126], ["Mo", 0.3618, 0.5303, 0.0518], ["S", 0.0289, 0.1979, 0.9897], ["S", 0.0262, 0.1959, 0.1128], ["Mo", 0.5277, 0.8629, 0.0503], ["S", 0.1957, 0.5313, 0.9902], ["S", 0.1932, 0.5297, 0.1128], ["Mo", 0.5287, 0.3636, 0.0512], ["S", 0.194, 0.0298, 0.9897], ["S", 0.1948, 0.03, 0.1131], ["Mo", 0.6946, 0.6958, 0.0511], ["S", 0.3612, 0.3639, 0.9906], ["S", 0.3617, 0.3629, 0.1134], ["Mo", 0.8611, 0.0295, 0.0503], ["S", 0.5279, 0.6952, 0.9894], ["S", 0.5293, 0.6985, 0.1129], ["Mo", 0.6955, 0.1969, 0.0496], ["S", 0.36, 0.8627, 0.9891], ["S", 0.3614, 0.8636, 0.1122], ["Mo", 0.8611, 0.53, 0.0509], ["S", 0.5274, 0.1971, 0.9888], ["S", 0.5301, 0.1966, 0.1115], ["Mo", 0.0275, 0.8627, 0.0512], ["S", 0.6942, 0.5296, 0.9894], ["S", 0.6946, 0.53, 0.113], ["Mo", 0.0274, 0.3634, 0.0511], ["S", 0.6948, 0.0292, 0.9879], ["S", 0.6949, 0.0304, 0.1112], ["Ga", 0.291, 0.8118, 0.4303], ["O", 0.1055, 0.16, 0.5182], ["O", 0.0026, 0.8716, 0.682], ["Ga", 0.9491, 0.2657, 0.6861], ["Ga", 0.9483, 0.5672, 0.4159], ["O", 0.0251, 0.6795, 0.7591], ["O", 0.9882, 0.9109, 0.7786], ["O", 0.965, 0.437, 0.454], ["O", 0.7682, 0.6509, 0.7768], ["Ga", 0.4166, 0.2279, 0.7251], ["O", 0.0512, 0.6317, 0.2757], ["O", 0.2087, 0.3841, 0.4383], ["O", 0.7119, 0.8879, 0.6107], ["Ga", 0.3924, 0.2267, 0.2836], ["O", 0.6173, 0.1327, 0.582], ["Ga", 0.5723, 0.8726, 0.4584], ["Ga", 0.1397, 0.542, 0.6009], ["O", 0.2127, 0.5478, 0.7866], ["O", 0.8474, 0.8924, 0.4992], ["Ga", 0.7765, 0.8249, 0.3105], ["Ga", 0.7978, 0.1605, 0.3949], ["O", 0.3873, 0.9896, 0.3969], ["O", 0.8636, 0.4483, 0.8234], ["O", 0.3649, 0.8204, 0.3032], ["Ga", 0.2033, 0.073, 0.4922], ["O", 0.5435, 0.6206, 0.6014], ["O", 0.6574, 0.9717, 0.394], ["O", 0.6847, 0.6479, 0.6842], ["O", 0.8874, 0.0152, 0.2864], ["O", 0.0549, 0.0729, 0.8813], ["O", 0.4761, 0.1826, 0.6635], ["Ga", 0.1379, 0.4819, 0.475], ["Ga", 0.9731, 0.7186, 0.5297], ["O", 0.5113, 0.2653, 0.3414], ["O", 0.4278, 0.7641, 0.4047], ["O", 0.7448, 0.404, 0.2657], ["Ga", 0.6872, 0.2761, 0.8107], ["O", 0.0639, 0.6368, 0.5621], ["Ga", 0.7112, 0.5658, 0.623], ["O", 0.1917, 0.1617, 0.6269], ["Ga", 0.5955, 0.0826, 0.2334], ["Ga", 0.8904, 0.1917, 0.2701], ["O", 0.3411, 0.2286, 0.8749], ["O", 0.4473, 0.453, 0.5125], ["O", 0.6821, 0.1734, 0.8682], ["O", 0.5138, 0.8895, 0.6682], ["Ga", 0.4546, 0.6394, 0.3603], ["Ga", 0.0949, 0.2336, 0.8497], ["O", 0.3895, 0.3848, 0.2669], ["Ga", 0.2413, 0.4009, 0.2856], ["O", 0.7652, 0.188, 0.6613], ["Ga", 0.3228, 0.0978, 0.614], ["O", 0.4694, 0.1547, 0.2276], ["O", 0.874, 0.2673, 0.3333], ["Ga", 0.6092, 0.7715, 0.7993], ["O", 0.237, 0.0791, 0.7291], ["Ga", 0.9011, 0.0835, 0.502], ["O", 0.5368, 0.908, 0.2074], ["O", 0.5051, 0.5316, 0.3945], ["O", 0.7023, 0.0371, 0.498], ["Ga", 0.4845, 0.1894, 0.4102], ["Ga", 0.2623, 0.8051, 0.5421], ["O", 0.2039, 0.4555, 0.5452], ["O", 0.3929, 0.6359, 0.707], ["Ga", 0.084, 0.1077, 0.2842], ["O", 0.426, 0.4002, 0.7165], ["O", 0.0874, 0.3661, 0.6343], ["O", 0.7542, 0.9103, 0.841], ["O", 0.5778, 0.3274, 0.7708], ["O", 0.9365, 0.1586, 0.434], ["Ga", 0.4099, 0.5912, 0.549], ["O", 0.8364, 0.7276, 0.2703], ["O", 0.2377, 0.6768, 0.4834], ["O", 0.6916, 0.1276, 0.768], ["O", 0.8323, 0.5054, 0.3584], ["O", 0.3393, 0.2206, 0.4396], ["Ga", 0.9357, 0.9075, 0.8491], ["O", 0.3305, 0.7033, 0.5902], ["Ga", 0.5037, 0.9512, 0.3523], ["O", 0.8166, 0.6932, 0.5699], ["O", 0.6095, 0.0932, 0.306], ["O", 0.4886, 0.8437, 0.789], ["O", 0.7813, 0.2059, 0.219], ["O", 0.5071, 0.5793, 0.798], ["Ga", 0.3174, 0.8083, 0.6541], ["Ga", 0.9099, 0.8492, 0.4343], ["Ga", 0.7606, 0.0852, 0.8331], ["O", 0.6768, 0.229, 0.4016], ["Ga", 0.9705, 0.5551, 0.7006], ["Ga", 0.0892, 0.0726, 0.6869], ["O", 0.2184, 0.068, 0.2705], ["O", 0.3524, 0.1542, 0.5454], ["Ga", 0.8575, 0.5883, 0.2933], ["Ga", 0.3368, 0.4838, 0.7568], ["Ga", 0.601, 0.9702, 0.7303], ["O", 0.943, 0.2187, 0.8136], ["Ga", 0.1248, 0.8757, 0.7398], ["O", 0.1382, 0.6348, 0.6643], ["O", 0.9606, 0.1156, 0.7047], ["O", 0.0789, 0.2666, 0.2494], ["O", 0.1598, 0.2348, 0.3411], ["O", 0.1057, 0.4026, 0.875], ["Ga", 0.4595, 0.7663, 0.2533], ["O", 0.7973, 0.807, 0.38], ["Ga", 0.1102, 0.2522, 0.5812], ["Ga", 0.7367, 0.0654, 0.6032], ["O", 0.8009, 0.4757, 0.6629], ["Ga", 0.6644, 0.277, 0.6347], ["O", 0.9138, 0.6872, 0.4592], ["Ga", 0.1967, 0.6673, 0.3239], ["O", 0.1315, 0.7016, 0.3863], ["Ga", 0.3887, 0.4122, 0.442], ["Ga", 0.8416, 0.8086, 0.726], ["O", 0.5745, 0.2553, 0.4829], ["Ga", 0.1119, 0.1961, 0.4095], ["O", 0.9103, 0.1588, 0.5695], ["O", 0.317, 0.5888, 0.2328], ["Ga", 0.9001, 0.6338, 0.8176], ["Ga", 0.5795, 0.1049, 0.5111], ["O", 0.0838, 0.0153, 0.4302], ["O", 0.5756, 0.7516, 0.305], ["O", 0.6186, 0.3909, 0.5906], ["O", 0.2383, 0.3096, 0.7973], ["Ga", 0.7117, 0.7836, 0.5511], ["O", 0.6942, 0.8539, 0.7315], ["O", 0.2878, 0.858, 0.7265], ["O", 0.1493, 0.884, 0.5132], ["O", 0.2828, 0.9155, 0.6081], ["Ga", 0.0159, 0.4172, 0.8056], ["O", 0.9632, 0.3999, 0.7326], ["Ga", 0.7048, 0.3007, 0.3321], ["Ga", 0.318, 0.7208, 0.7554], ["Ga", 0.6028, 0.5138, 0.7492], ["O", 0.265, 0.5433, 0.3331], ["Ga", 0.5049, 0.3299, 0.5313], ["O", 0.4282, 0.9244, 0.496], ["O", 0.5538, 0.7363, 0.5072], ["O", 0.926, 0.7466, 0.8728], ["Ga", 0.5667, 0.7384, 0.6612], ["H", 0.7784, 0.3586, 0.2402], ["H", 0.3263, 0.5641, 0.197], ["H", 0.0885, 0.6983, 0.2469], ["H", 0.3793, 0.0837, 0.214], ["H", 0.3091, 0.2955, 0.8155], ["H", 0.2547, 0.1479, 0.8879], ["H", 0.3862, 0.285, 0.906], ["H", 0.1981, 0.4819, 0.881]]}, "structure_after_r2scan": {"lattice_angstrom": [[11.0, 0.0, 0.0], [-5.5, 9.526, 0.0], [0.0, 0.0, 25.204]], "sites_fractional": [["Mo", 0.2505, 0.7244, 0.0427], ["S", 0.9168, 0.3899, 0.9814], ["S", 0.9164, 0.3892, 0.1056], ["Mo", 0.4174, 0.0566, 0.0429], ["S", 0.0828, 0.7229, 0.9811], ["S", 0.0841, 0.7232, 0.1053], ["Mo", 0.2506, 0.2234, 0.0437], ["S", 0.9157, 0.8889, 0.9818], ["S", 0.917, 0.8898, 0.1055], ["Mo", 0.4182, 0.5568, 0.0433], ["S", 0.0844, 0.2246, 0.9822], ["S", 0.0833, 0.2231, 0.1057], ["Mo", 0.5837, 0.8899, 0.0426], ["S", 0.251, 0.5568, 0.9817], ["S", 0.2509, 0.5577, 0.1046], ["Mo", 0.5842, 0.3897, 0.0441], ["S", 0.2495, 0.056, 0.9816], ["S", 0.2506, 0.0562, 0.1053], ["Mo", 0.7501, 0.7227, 0.0436], ["S", 0.4181, 0.3896, 0.9818], ["S", 0.4172, 0.39, 0.1058], ["Mo", 0.917, 0.0563, 0.0433], ["S", 0.5843, 0.7227, 0.9811], ["S", 0.5835, 0.7242, 0.1054], ["Mo", 0.751, 0.223, 0.0431], ["S", 0.4173, 0.8906, 0.9804], ["S", 0.4167, 0.8898, 0.1042], ["Mo", 0.9169, 0.5561, 0.0434], ["S", 0.5844, 0.2243, 0.9814], ["S", 0.5848, 0.222, 0.1052], ["Mo", 0.0831, 0.8893, 0.0433], ["S", 0.7498, 0.5557, 0.9817], ["S", 0.751, 0.5565, 0.1059], ["Mo", 0.083, 0.3899, 0.0436], ["S", 0.7515, 0.057, 0.9807], ["S", 0.7496, 0.0555, 0.105], ["Ga", 0.3094, 0.8056, 0.4387], ["O", 0.086, 0.1512, 0.5193], ["O", 0.9812, 0.8581, 0.6838], ["Ga", 0.9283, 0.2545, 0.6886], ["Ga", 0.9472, 0.5662, 0.4207], ["O", 0.0073, 0.6681, 0.7612], ["O", 0.97, 0.8974, 0.7803], ["O", 0.9555, 0.4307, 0.4579], ["O", 0.7509, 0.636, 0.7767], ["Ga", 0.3974, 0.2153, 0.726], ["O", 0.0491, 0.6476, 0.2833], ["O", 0.1977, 0.3757, 0.4391], ["O", 0.6964, 0.8778, 0.6145], ["Ga", 0.3798, 0.2255, 0.2846], ["O", 0.6005, 0.1152, 0.5808], ["Ga", 0.6145, 0.858, 0.4433], ["Ga", 0.1239, 0.5321, 0.6031], ["O", 0.1938, 0.5356, 0.7893], ["O", 0.8308, 0.8864, 0.5034], ["Ga", 0.7585, 0.8371, 0.3218], ["Ga", 0.7947, 0.1692, 0.3947], ["O", 0.3901, 0.9846, 0.4012], ["O", 0.8443, 0.4363, 0.8252], ["O", 0.3592, 0.8223, 0.3061], ["Ga", 0.185, 0.063, 0.4952], ["O", 0.517, 0.6155, 0.599], ["O", 0.6632, 0.9807, 0.3812], ["O", 0.6577, 0.6312, 0.6846], ["O", 0.8732, 0.02, 0.2935], ["O", 0.0538, 0.0644, 0.8804], ["O", 0.4561, 0.1743, 0.6634], ["Ga", 0.1273, 0.4693, 0.4774], ["Ga", 0.9529, 0.7101, 0.5345], ["O", 0.4955, 0.2623, 0.3438], ["O", 0.4387, 0.761, 0.4065], ["O", 0.7397, 0.421, 0.2702], ["Ga", 0.6702, 0.2633, 0.8097], ["O", 0.0496, 0.6268, 0.5614], ["Ga", 0.6983, 0.5515, 0.6259], ["O", 0.1672, 0.15, 0.6288], ["Ga", 0.5878, 0.0915, 0.2314], ["Ga", 0.8783, 0.1961, 0.2714], ["O", 0.3529, 0.2104, 0.8623], ["O", 0.4364, 0.4485, 0.5118], ["O", 0.6608, 0.1613, 0.8682], ["O", 0.495, 0.8758, 0.6714], ["Ga", 0.4418, 0.627, 0.3595], ["Ga", 0.0786, 0.2261, 0.8546], ["O", 0.3792, 0.3861, 0.2693], ["Ga", 0.2282, 0.3988, 0.2861], ["O", 0.7451, 0.1778, 0.6627], ["Ga", 0.2992, 0.0884, 0.6155], ["O", 0.4637, 0.1668, 0.2253], ["O", 0.8664, 0.2787, 0.3334], ["Ga", 0.5933, 0.7599, 0.8039], ["O", 0.217, 0.0665, 0.7298], ["Ga", 0.8841, 0.078, 0.5025], ["O", 0.5319, 0.9136, 0.2096], ["O", 0.4938, 0.5203, 0.3938], ["O", 0.6827, 0.0233, 0.4882], ["Ga", 0.472, 0.1826, 0.4122], ["Ga", 0.2384, 0.7974, 0.5476], ["O", 0.1867, 0.4415, 0.549], ["O", 0.3734, 0.6221, 0.7103], ["Ga", 0.0697, 0.1046, 0.2867], ["O", 0.4023, 0.3854, 0.72], ["O", 0.0631, 0.3541, 0.6362], ["O", 0.7404, 0.9007, 0.8446], ["O", 0.5626, 0.3149, 0.7693], ["O", 0.9256, 0.153, 0.4343], ["Ga", 0.3914, 0.5953, 0.5431], ["O", 0.8449, 0.7521, 0.2895], ["O", 0.2509, 0.6585, 0.4898], ["O", 0.6782, 0.1145, 0.7692], ["O", 0.8276, 0.5105, 0.3647], ["O", 0.3202, 0.2089, 0.4407], ["Ga", 0.923, 0.8992, 0.8512], ["O", 0.3114, 0.6977, 0.5941], ["Ga", 0.5001, 0.9624, 0.3503], ["O", 0.7971, 0.6824, 0.5738], ["O", 0.5968, 0.1067, 0.3038], ["O", 0.4727, 0.8316, 0.7922], ["O", 0.7745, 0.2141, 0.219], ["O", 0.492, 0.5685, 0.8001], ["Ga", 0.2984, 0.7991, 0.6576], ["Ga", 0.8949, 0.8395, 0.4406], ["Ga", 0.7445, 0.0742, 0.8353], ["O", 0.6681, 0.2306, 0.4026], ["Ga", 0.9531, 0.543, 0.7033], ["Ga", 0.0663, 0.0592, 0.6885], ["O", 0.2058, 0.0677, 0.2711], ["O", 0.3313, 0.1506, 0.5481], ["Ga", 0.8557, 0.6003, 0.3016], ["Ga", 0.3176, 0.4703, 0.7615], ["Ga", 0.5867, 0.9539, 0.7331], ["O", 0.9272, 0.2075, 0.8169], ["Ga", 0.106, 0.8637, 0.7412], ["O", 0.1182, 0.6241, 0.6661], ["O", 0.9385, 0.1032, 0.707], ["O", 0.0658, 0.2639, 0.2511], ["O", 0.1487, 0.2308, 0.3431], ["O", 0.0828, 0.3928, 0.8781], ["Ga", 0.4511, 0.7696, 0.2545], ["O", 0.7529, 0.8098, 0.3963], ["Ga", 0.0914, 0.244, 0.5824], ["Ga", 0.72, 0.0534, 0.6062], ["O", 0.7849, 0.4648, 0.665], ["Ga", 0.6417, 0.2594, 0.6334], ["O", 0.8987, 0.6786, 0.4629], ["Ga", 0.1933, 0.6714, 0.3302], ["O", 0.1385, 0.6977, 0.3964], ["Ga", 0.3774, 0.4034, 0.442], ["Ga", 0.8214, 0.795, 0.728], ["O", 0.5528, 0.2368, 0.485], ["Ga", 0.1023, 0.1874, 0.4113], ["O", 0.8886, 0.1504, 0.5697], ["O", 0.3069, 0.5927, 0.2346], ["Ga", 0.8812, 0.6214, 0.8191], ["Ga", 0.5571, 0.0804, 0.5096], ["O", 0.0664, 0.0018, 0.4318], ["O", 0.5633, 0.7437, 0.3055], ["O", 0.6037, 0.3804, 0.5909], ["O", 0.2237, 0.3005, 0.8036], ["Ga", 0.69, 0.7711, 0.5546], ["O", 0.6778, 0.8405, 0.736], ["O", 0.2695, 0.8454, 0.7304], ["O", 0.1207, 0.8777, 0.5222], ["O", 0.2587, 0.9064, 0.6139], ["Ga", 0.9975, 0.4064, 0.8086], ["O", 0.9438, 0.3873, 0.7357], ["Ga", 0.6925, 0.3046, 0.3337], ["Ga", 0.302, 0.709, 0.7587], ["Ga", 0.5826, 0.501, 0.7501], ["O", 0.2528, 0.5395, 0.335], ["Ga", 0.488, 0.3206, 0.5317], ["O", 0.3845, 0.9193, 0.5023], ["O", 0.5491, 0.7355, 0.5049], ["O", 0.9097, 0.7359, 0.874], ["Ga", 0.5386, 0.7197, 0.6611], ["H", 0.7729, 0.3796, 0.2432], ["H", 0.3005, 0.5744, 0.1969], ["H", 0.0895, 0.7241, 0.258], ["H", 0.3785, 0.1053, 0.2061], ["H", 0.2916, 0.2741, 0.818], ["H", 0.2607, 0.134, 0.8737], ["H", 0.4085, 0.2404, 0.8945], ["H", 0.1711, 0.4717, 0.8897]]}, "definitions": "The barrier for holes is the channel's valence edge less the insulator's, and that for electrons is the insulator's conduction edge less the channel's. By our own rule, the glass's valence edge passes over one filled level for every 20 anions, which in oxides usually puts it 0.2 to 0.7 eV under the highest, and with nitrogen can put it further. Its conduction edge passes over up to as many empty levels that are spread over fewer than ten atoms.", "run_times": ["r²SCAN and HSE06 on the channel in our DFT code, 2 runs (3 to 12 atoms): 8 to 30 s each on 16 vCPUs (AMD EPYC, Intel Xeon).", "melt, quench and vibrations of the glass with PET-MAD, 6 runs (125 atoms): 2,142 to 2,286 s each on 4 vCPUs (AMD EPYC).", "r²SCAN relaxation of the glass in our DFT code, 6 runs (125 atoms): 135 to 645 s each on 16 vCPUs (AMD EPYC, Intel Xeon).", "levels of the glass in our DFT code, once with HSE06 and twice with dielectric-dependent PBE0, 6 runs (125 atoms): 434 to 827 s each on 16 vCPUs (AMD EPYC).", "melt and quench of the film with PET-MAD, 16 runs (147 atoms): 1,385 to 2,966 s each on 4 vCPUs (AMD EPYC, Intel Xeon).", "relaxation of the sheet on the film with PET-MAD and D3, 16 runs (183 atoms): 419 to 687 s each on 4 vCPUs (AMD EPYC).", "r²SCAN+rVV10 relaxation of the stack in our DFT code, 15 runs (183 atoms): 72 to 253 s each on 16 vCPUs (AMD EPYC, Intel Xeon).", "r²SCAN+rVV10 relaxation of the stack in our DFT code, with no result as it stopped with an error, 2 runs: 187 to 217 s each on 16 vCPUs (AMD EPYC)."]}